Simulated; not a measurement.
{"formula": "YbAg2Si2", "space_group": "I4/mmm", "property": "electric field gradients and quadrupole couplings", "method": {"name": "r²SCAN", "program": "dft", "known_error": "In our tests on 74 crystals, 83 quadrupole couplings of various elements lay typically 10% from the measured ones, and within 25% four times in five, though small ones can be far off."}, "notes": ["The gradients are for atoms at rest. Vzz is the tensor's principal value of largest size.", "Spin–orbit coupling is left out, which can move the gradients at and beside Yb. In our tests it moved some heavy elements' by next to nothing, and Bi's in Bi₂Se₃ by over half.", "The remaining notes are on the crystal's structure and ground state.", "r²SCAN binds trivalent Yb too weakly, by about 0.6 eV for each Yb atom beyond its usual error, and divalent YbCl₂ by 0.4, in our tests against measurement. It also puts Yb's filled 4f levels too high, which narrows the gap of a compound of divalent Yb or closes it."], "caution": "Some of these results are doubtful; see the notes after them.", "values": {"sites": {"Yb": {"Vzz_1e21_V_per_m2": null}, "Ag": {"Vzz_1e21_V_per_m2": -2.51, "asymmetry": 0.0, "Vzz_axis": "along c"}, "Si": {"Vzz_1e21_V_per_m2": -0.07, "asymmetry": 0.0}}}, "structure": {"cell": {"a": 4.168, "c": 10.658}, "sites": [["Yb", "2a", 0, 0, 0], ["Ag", "4d", 0, 0.5, 0.25], ["Si", "4e", 0, 0, 0.3935]], "relaxed_in": "r²SCAN", "starting_structure": "a calculated one from the Materials Project"}, "ground_state": {"method": "r²SCAN", "program": "dft", "energy_above_hull_meV_per_atom": 0, "magnetic_order": "none"}, "notes_on_the_results": {"notes": ["In 10²¹ V/m², Vzz comes out as +4.83 (asymmetry 0.00) at Yb. That isn't given as a value, since the f shell may be partly filled, and this calculation can't be relied on for which of its orbitals are filled.", "By Löwdin's projections, Ag's d orbitals hold 9.73 electrons, and dxy + dx²−y² − (dxz + dyz)/2 − dz² is +0.03, with z along the axis of Vzz. These counts move charge from anions to cations, so they compare only between sites with like neighbours, and to about 0.03 electron. A positive imbalance makes Vzz more positive, but uneven p orbitals, which aren't counted, often outweigh it.", "At Si, a coarser mesh of k-points may change the gradient by up to a quarter, or by 0.04 × 10²¹ V/m² where it is small.", "The remaining notes are on the crystal's structure and ground state.", "Spin–orbit coupling takes the ground state's density of states at the Fermi level from 0.45 to 0.91 per eV per atom. So large a change may come from a sharp peak, and is then unreliable."]}, "run_times": {"this_property": ["r²SCAN single point with electric field gradients, 2 runs (5 atoms): 16 s (2,025 k-points) and 21 s (4,608 k-points) on 4 vCPUs (AMD EPYC).", "r²SCAN single point (5 atoms, 972 k-points): 12 s on 4 vCPUs (AMD EPYC).", "Together these used 3.3 vCPU-minutes."]}}